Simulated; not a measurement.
{"material": "Ag(111) on N-ended TaN(10−12) (tungsten carbide structure)", "family": "metal films on conducting carbides and nitrides", "design": {"metal": "Ag(111)", "substrate": "theta-TaN(10-12):N"}, "interface": "Ag(111) on N-ended TaN(10−12) (tungsten carbide structure)", "metal_structure": "fcc", "model": "A clean film on a clean face, at 0 K. It is strained to a common cell with at least six of its atoms to a layer, and never to a smaller one or a multiple of that, even where the two lattices match, so it usually meets the face at many different sites. The work of adhesion is the work to part them, or twice the metal's surface energy if that is less. The contact angle follows from it by the Young–Dupré equation.", "method": "r²SCAN+rVV10 with PAW at 450 eV, in the DFT code. The learned potential PET-MAD searched for the face's reconstruction and the film's placing, and DFT relaxed the lowest that it found, with the ceramic's lower half held and the film's outer layers rigid. There is no dipole correction. Each material's crystal and surface energy, and an insulator's band edges, were calculated once beforehand, and aren't among this design's timed runs.", "check_against_measurements": {"summary": "The work of adhesion was compared with published wetting, mostly read at second hand (Samsonov 1980, Xiao 1996, Nicholas 1998, Frage 2002, and others). Nearly all is of liquid drops, whose works were divided by 0.78, the median ratio of the liquids' measured tensions to the calculated surface energies. Only six pairs on these crystals were scored, too few for a verdict. Changes between Ag, Cu, Co and Ni on TiN were 0.89 J/m² off, against 1.68 for predicting none. The one change of substrate was 2.7 J/m² off, against a single doubtful angle for Co on ZrN, so the least change is supported only for a change of metal. On TiN and TiC, Ag, Cu, Co and Sn came out 0.5 to 1.2 J/m² too high. Pairs that reacted in the laboratory or were disputed were left out, though some are allowed here, such as Co on TiC. The angle was not scored, and the height is unchecked. Those six are all on the rock salt structure. Two that were found later, Cu on Mo₂C and Ag on Ti₂SnC, were missed by 0.1 and 0.2 J/m². The second was calculated to wet fully, so its value is just twice silver's surface energy. The other structures are unchecked, as are films of Sb, Bi and compounds.", "properties": {"work of adhesion": {"bar": "missed, with an error in a change of 1.30 J/m² where at most 0.45 was allowed, on 4 independent changes where 8 were needed", "least_change_taken_as_resolved": "1.5 J/m²"}}}, "warnings": ["This face's ending names its highest atoms, or an ionic crystal's highest cation, which needn't make up its whole outer plane."], "work_of_adhesion_J_per_m2": 1.24, "work_to_part_J_per_m2": 1.24, "work_to_part_before_sides_relax_J_per_m2": 1.45, "work_to_part_by_PET_MAD_J_per_m2": 0.91, "given_back_as_sides_relax_J_per_m2": {"film": 0.05, "ceramic": 0.15}, "contact_angle_degrees": 90, "metal_surface_energy_J_per_m2": 1.24, "ceramic_surface_energy_mean_of_both_faces_J_per_m2": 3.75, "first_layer_above_highest_ceramic_atom_angstrom": 1.96, "first_layer_to_nearest_ceramic_atom": {"Ag–N": {"least_angstrom": 2.2, "mean_angstrom": 2.67, "film_atoms": 12, "film_atoms_near_the_least": 6, "near_means_within_angstrom": 0.35}, "Ag–Ta": {"least_angstrom": 2.89, "mean_angstrom": 3.24, "film_atoms": 12, "film_atoms_near_the_least": 7, "near_means_within_angstrom": 0.35}}, "in_the_top_angstrom_of_a_cell_of_the_bare_face": "1 N and 1 Ta", "area_angstrom2": 85.5, "film_principal_strains": [0.0124, -0.0217], "angle_as_laid_between_film_shortest_in_plane_bond_and_face_shortest_repeat_degrees": 30.9, "k_mesh": [4, 2, 1], "crystals": ["TaN is indexed in P-6m2, with a = 2.930 Å, c = 2.880 Å, as DFT relaxed it. It started from the Crystallography Open Database's entry 1538016, which PET-MAD relaxed first."], "structure_relaxed_by_PET_MAD": {"cell_angstrom": [[5.214, 2.618, 0.0], [-6.573, 13.091, 0.0], [0.0, 0.0, 28.188]], "elements": ["N", "N", "N", "N", "N", "Ta", "Ta", "Ta", "Ta", "Ta", "N", "N", "N", "N", "N", "Ta", "Ta", "Ta", "Ta", "Ta", "N", "N", "N", "N", "N", "Ta", "Ta", "Ta", "Ta", "Ta", "N", "N", "N", "N", "N", "Ta", "Ta", "Ta", "Ta", "Ta", "N", "N", "N", "N", "N", "Ta", "Ta", "Ta", "Ta", "Ta", "N", "N", "N", "N", "N", "Ta", "Ta", "Ta", "Ta", "Ta", "N", "N", "N", "N", "N", "Ta", "Ta", "Ta", "Ta", "Ta", "Ag", "Ag", "Ag", "Ag", "Ag", "Ag", "Ag", "Ag", "Ag", "Ag", "Ag", "Ag", "Ag", "Ag", "Ag", "Ag", "Ag", "Ag", "Ag", "Ag", "Ag", "Ag", "Ag", "Ag", "Ag", "Ag", "Ag", "Ag", "Ag", "Ag", "Ag", "Ag", "Ag", "Ag", "Ag", "Ag", "Ag", "Ag", "Ag", "Ag", "Ag", "Ag", "Ag", "Ag", "Ag", "Ag", "Ag", "Ag"], "positions_angstrom": [[0.32, 11.623, 13.527], [1.622, 9.012, 13.576], [2.938, 6.41, 13.517], [4.23, 3.778, 13.599], [-1.024, 14.235, 13.598], [-1.44, 12.382, 12.915], [-0.125, 9.764, 12.908], [1.182, 7.16, 12.906], [2.495, 4.545, 12.912], [3.816, 1.921, 12.92], [-1.976, 8.843, 12.346], [-0.661, 6.226, 12.342], [0.655, 3.611, 12.34], [1.969, 0.989, 12.368], [-3.287, 11.462, 12.343], [-3.885, 9.523, 11.748], [-2.569, 6.908, 11.752], [-1.257, 4.29, 11.746], [0.056, 1.668, 11.759], [-5.204, 12.144, 11.762], [-0.679, 11.129, 11.193], [0.641, 8.517, 11.207], [1.946, 5.898, 11.189], [3.27, 3.283, 11.213], [-1.987, 13.754, 11.212], [-2.604, 11.809, 10.375], [-1.289, 9.188, 10.373], [0.026, 6.571, 10.372], [1.342, 3.95, 10.373], [2.653, 1.333, 10.383], [-3.244, 8.205, 10.001], [-1.93, 5.589, 10.0], [-0.615, 2.967, 10.0], [0.7, 0.351, 10.009], [-4.56, 10.826, 10.002], [0.044, 11.497, 9.161], [1.359, 8.878, 9.161], [2.674, 6.26, 9.161], [3.988, 3.642, 9.161], [-1.27, 14.115, 9.161], [-1.896, 10.522, 8.696], [-0.582, 7.904, 8.696], [0.733, 5.286, 8.696], [2.048, 2.667, 8.696], [-3.211, 13.14, 8.696], [-3.846, 11.183, 7.897], [-2.531, 8.564, 7.897], [-1.216, 5.946, 7.897], [0.098, 3.328, 7.897], [1.413, 0.71, 7.897], [0.74, 10.206, 7.48], [2.054, 7.588, 7.48], [3.369, 4.969, 7.48], [-1.89, 15.442, 7.48], [-0.575, 12.824, 7.48], [-1.22, 10.862, 6.587], [0.094, 8.243, 6.587], [1.409, 5.625, 6.587], [2.724, 3.007, 6.587], [-2.535, 13.48, 6.587], [-3.189, 9.873, 6.297], [-1.874, 7.255, 6.297], [-0.56, 4.637, 6.297], [0.755, 2.019, 6.297], [-4.504, 12.492, 6.297], [-5.152, 10.525, 5.5], [-3.837, 7.907, 5.5], [-2.522, 5.289, 5.5], [-1.208, 2.67, 5.5], [-6.466, 13.143, 5.5], [0.085, 8.168, 15.569], [2.759, 9.523, 15.479], [0.315, 11.074, 15.675], [-2.161, 12.544, 15.688], [2.982, 12.388, 15.341], [0.542, 13.893, 15.463], [-1.824, 15.392, 15.677], [-4.298, 16.832, 15.669], [0.805, 16.715, 15.453], [-1.61, 18.202, 15.456], [2.56, 6.62, 15.675], [5.207, 7.982, 15.342], [0.863, 6.697, 17.933], [3.484, 8.034, 17.898], [1.082, 9.539, 17.937], [-1.324, 11.049, 17.972], [3.661, 10.85, 17.886], [1.306, 12.395, 17.904], [-1.102, 13.892, 17.979], [-3.514, 15.41, 17.993], [1.448, 15.204, 17.962], [-0.901, 16.757, 17.929], [-3.302, 18.257, 17.974], [-0.746, 19.575, 17.914], [1.613, 5.199, 20.335], [4.22, 6.509, 20.335], [1.821, 8.036, 20.335], [-0.578, 9.563, 20.335], [4.428, 9.345, 20.335], [2.029, 10.872, 20.335], [-0.37, 12.4, 20.335], [-2.769, 13.927, 20.335], [2.237, 13.709, 20.335], [-0.162, 15.236, 20.335], [-2.561, 16.764, 20.335], [0.046, 18.073, 20.335], [0.152, 8.109, 22.688], [2.76, 9.418, 22.688], [0.36, 10.945, 22.688], [-2.039, 12.472, 22.688], [2.968, 12.254, 22.688], [0.568, 13.782, 22.688], [-1.831, 15.309, 22.688], [-4.23, 16.836, 22.688], [0.776, 16.618, 22.688], [-1.623, 18.145, 22.688], [2.552, 6.581, 22.688], [5.159, 7.89, 22.688]]}, "structure_relaxed_by_DFT": {"cell_angstrom": [[5.214, 2.618, 0.0], [-6.573, 13.091, 0.0], [0.0, 0.0, 28.188]], "elements": ["N", "N", "N", "N", "N", "Ta", "Ta", "Ta", "Ta", "Ta", "N", "N", "N", "N", "N", "Ta", "Ta", "Ta", "Ta", "Ta", "N", "N", "N", "N", "N", "Ta", "Ta", "Ta", "Ta", "Ta", "N", "N", "N", "N", "N", "Ta", "Ta", "Ta", "Ta", "Ta", "N", "N", "N", "N", "N", "Ta", "Ta", "Ta", "Ta", "Ta", "N", "N", "N", "N", "N", "Ta", "Ta", "Ta", "Ta", "Ta", "N", "N", "N", "N", "N", "Ta", "Ta", "Ta", "Ta", "Ta", "Ag", "Ag", "Ag", "Ag", "Ag", "Ag", "Ag", "Ag", "Ag", "Ag", "Ag", "Ag", "Ag", "Ag", "Ag", "Ag", "Ag", "Ag", "Ag", "Ag", "Ag", "Ag", "Ag", "Ag", "Ag", "Ag", "Ag", "Ag", "Ag", "Ag", "Ag", "Ag", "Ag", "Ag", "Ag", "Ag", "Ag", "Ag", "Ag", "Ag", "Ag", "Ag", "Ag", "Ag", "Ag", "Ag", "Ag", "Ag"], "positions_angstrom": [[0.276, 11.605, 13.544], [1.572, 8.985, 13.603], [2.9, 6.382, 13.541], [4.189, 3.757, 13.609], [-1.062, 14.211, 13.61], [-1.412, 12.4, 12.894], [-0.099, 9.78, 12.907], [1.21, 7.17, 12.907], [2.527, 4.554, 12.895], [3.847, 1.934, 12.911], [-1.958, 8.851, 12.352], [-0.645, 6.235, 12.351], [0.675, 3.62, 12.344], [1.988, 1.0, 12.364], [-3.267, 11.472, 12.344], [-3.866, 9.534, 11.731], [-2.549, 6.917, 11.735], [-1.237, 4.298, 11.731], [0.08, 1.68, 11.736], [-5.179, 12.154, 11.736], [-0.669, 11.139, 11.169], [0.647, 8.522, 11.185], [1.959, 5.903, 11.168], [3.282, 3.286, 11.186], [-1.978, 13.762, 11.186], [-2.595, 11.812, 10.37], [-1.28, 9.193, 10.372], [0.035, 6.575, 10.372], [1.35, 3.955, 10.37], [2.664, 1.338, 10.377], [-3.231, 8.213, 10.004], [-1.916, 5.596, 10.003], [-0.6, 2.976, 10.003], [0.715, 0.359, 10.007], [-4.545, 10.834, 10.003], [0.044, 11.497, 9.161], [1.359, 8.878, 9.161], [2.674, 6.26, 9.161], [3.988, 3.642, 9.161], [-1.27, 14.115, 9.161], [-1.896, 10.522, 8.696], [-0.582, 7.904, 8.696], [0.733, 5.286, 8.696], [2.048, 2.667, 8.696], [-3.211, 13.14, 8.696], [-3.846, 11.183, 7.897], [-2.531, 8.564, 7.897], [-1.216, 5.946, 7.897], [0.098, 3.328, 7.897], [1.413, 0.71, 7.897], [0.74, 10.206, 7.48], [2.054, 7.588, 7.48], [3.369, 4.969, 7.48], [-1.89, 15.442, 7.48], [-0.575, 12.824, 7.48], [-1.22, 10.862, 6.587], [0.094, 8.243, 6.587], [1.409, 5.625, 6.587], [2.724, 3.007, 6.587], [-2.535, 13.48, 6.587], [-3.189, 9.873, 6.297], [-1.874, 7.255, 6.297], [-0.56, 4.637, 6.297], [0.755, 2.019, 6.297], [-4.504, 12.492, 6.297], [-5.152, 10.525, 5.5], [-3.837, 7.907, 5.5], [-2.522, 5.289, 5.5], [-1.208, 2.67, 5.5], [-6.466, 13.143, 5.5], [0.069, 8.195, 15.564], [2.744, 9.538, 15.521], [0.3, 11.1, 15.698], [-2.17, 12.563, 15.677], [2.966, 12.399, 15.411], [0.533, 13.923, 15.506], [-1.848, 15.411, 15.699], [-4.326, 16.865, 15.666], [0.773, 16.738, 15.436], [-1.635, 18.234, 15.512], [2.536, 6.642, 15.699], [5.175, 8.005, 15.409], [0.854, 6.707, 17.924], [3.476, 8.034, 17.902], [1.077, 9.54, 17.922], [-1.332, 11.056, 17.958], [3.663, 10.857, 17.877], [1.302, 12.397, 17.906], [-1.106, 13.891, 17.959], [-3.522, 15.414, 17.961], [1.45, 15.217, 17.938], [-0.897, 16.76, 17.921], [-3.304, 18.256, 17.96], [-0.745, 19.589, 17.913], [1.626, 5.177, 20.294], [4.233, 6.486, 20.294], [1.834, 8.014, 20.294], [-0.566, 9.541, 20.294], [4.441, 9.323, 20.294], [2.042, 10.85, 20.294], [-0.358, 12.378, 20.294], [-2.757, 13.905, 20.294], [2.25, 13.687, 20.294], [-0.149, 15.214, 20.294], [-2.549, 16.741, 20.294], [0.059, 18.05, 20.294], [0.165, 8.086, 22.647], [2.772, 9.396, 22.647], [0.373, 10.923, 22.647], [-2.026, 12.45, 22.647], [2.98, 12.232, 22.647], [0.581, 13.759, 22.647], [-1.818, 15.287, 22.647], [-4.217, 16.814, 22.647], [0.789, 16.596, 22.647], [-1.61, 18.123, 22.647], [2.564, 6.559, 22.647], [5.171, 7.868, 22.647]]}, "run_times": ["search of a film's placings with PET-MAD (118 atoms): 51 s on 16 vCPUs (AMD EPYC).", "r²SCAN+rVV10 relaxation of a slab, 5 runs (48 to 118 atoms): 46 to 380 s each on 16 vCPUs (AMD EPYC)."]}